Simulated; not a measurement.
{"formula": "CsMoH2Br8", "space_group": "P-1", "property": "orbital make-up of the electronic states", "method": {"name": "r²SCAN+U+rVV10 (U = 2.7 eV on Mo), with Löwdin's projections of the states", "program": "our DFT code", "known_error": "In our tests on eleven compounds of Cr to Ni, VASP's U, which acts on other orbitals than our DFT code's, gave the d states 1 to 9 points more of the valence edge, in one made the lowest empty state another band's, and moved the d states' centre up by up to 0.4 eV and the anion's p down by up to 0.6 in the five where those were compared, while another choice of orbitals often changes a share by 10 to 60% of itself."}, "notes": ["Our DFT code projects the states on free atoms' orbitals, made orthogonal by Löwdin's method, and our own script averages over energy, so counts and shares are approximate.", "A shell's centre is the mean energy of the middle 80% of its filled states, over all its element's atoms, and its marks are the means around their 10% and 90% points. Its count includes its share of the bonds, so a formally empty shell has one too.", "Energies are from the valence-band top, and states are counted down to −12 eV, or −17 for Cs 5p, Mo 4d and Br 4p. A shell may have gaps between its marks, so its centre is a mean and needn't be a level. Weight in a distant band can pull a mark far out, and the centre too.", "The U lowers the filled states of the shell that it acts on and raises the empty ones, so these figures depend on its size.", "The shares of the highest filled and the lowest empty state are means over any states that are degenerate with them. Those within 0.3 eV can differ, since a flatter band nearby can outweigh that state.", "The rest of the states lies in shells that aren't named, such as most elements' outer s, or in no orbital, as between the atoms. Most metals' empty p shells aren't projected on, so their neighbours' counts and shares take in part of that weight.", "The empty d shell of Cs isn't projected on, so the other atoms' shares take in part of that weight.", "These states are calculated without spin–orbit coupling, which would split Br 4p and Cs 5p.", "The remaining notes are on the crystal's structure and ground state.", "r²SCAN+U+rVV10 can choose the wrong magnetic order, or give one to a crystal that really has none."], "caution": "The crystal's structure or ground state is in some doubt; see the notes after the results.", "values": {"filled_shells": {"Cs 5p": {"electrons_per_atom": 6.0, "centre_eV": -6.68, "lower_mark_eV": -6.7, "upper_mark_eV": -6.5}, "Mo 4d": {"electrons_per_atom": 4.6, "centre_eV": null, "lower_mark_eV": null, "upper_mark_eV": -1.2}, "H 1s": {"electrons_per_atom": 0.6, "centre_eV": -5.0, "lower_mark_eV": -5.1, "upper_mark_eV": -4.3}, "Br 4p": {"electrons_per_atom": 5.3, "centre_eV": -1.67, "lower_mark_eV": -4.0, "upper_mark_eV": -0.4}}, "shares_within_0.3_eV_of_the_valence_band_top_percent": {"Br 4p": 93, "Mo 4d": 6, "the rest": 1}, "shares_within_0.3_eV_of_the_conduction_band_bottom_percent": {"Mo 4d": 52, "Br 4p": 47, "the rest": 2}, "shares_of_the_highest_filled_state_percent": {"Br 4p": 100}, "shares_of_the_lowest_empty_state_percent": {"Mo 4d": 60, "Br 4p": 38, "the rest": 2}, "other_spins_edge_below_the_valence_band_top_eV": 0.1, "other_spins_edge_above_the_conduction_band_bottom_eV": 1.4, "top_and_bottom_have_opposite_spins": false}, "structure": {"cell": {"a": 6.601, "b": 6.48, "c": 9.234, "alpha": 91.67, "beta": 61.31, "gamma": 81.49}, "sites": [["Cs", "1a", 0, 0, 0], ["Mo", "1b", 0, 0, 0.5], ["H", "2i", 0.5383, 0.628, 0.2861], ["Br", "2i", 0.005, 0.316, 0.6561], ["Br", "2i", 0.3083, 0.1068, 0.2364], ["Br", "2i", 0.3175, 0.7889, 0.5457], ["Br", "2i", 0.332, 0.446, 0.8912]], "relaxed_in": "r²SCAN+U+rVV10 (U = 2.7 eV on Mo)", "starting_structure": "a calculated one from the Alexandria database"}, "ground_state": {"method": "r²SCAN+U+rVV10", "program": "our DFT code", "energy_above_hull_meV_per_atom": 66, "magnetic_order": "ferromagnetic", "kind_of_order_is_decided_in_this_method": false}, "notes_on_the_results": {"notes": ["Part of Mo 4d lies far down, among the s bands, which pull its lower mark down to −7.1 eV, and can pull its centre too, which comes out at −3.26 eV, so neither is given as a value.", "The highest energy at which Cs 5p holds most of the states is −6.62 eV, and the next band begins 1.40 eV above that.", "The remaining notes are on the crystal's structure and ground state.", "The crystal's relaxation moved far from the starting structure.", "The crystal's strongest bonds, judged by their lengths, formed layers before its relaxation, and now form a three-dimensional network.", "The magnetic order is undecided, since the lowest states are too close to rank with confidence.", "The gap depends on the order: in r²SCAN+U+rVV10 and on the same k-points, another state, with opposed spins and no net moment, has a gap that is 0.07 eV wider.", "The electrons with a U may settle in several states, and this is the lowest that a search found in this cell.", "The gap in r²SCAN+U+rVV10 may be too narrow, but a U on Mo or W can also open a gap in a crystal that is really a metal."]}, "run_times": {"this_property": ["Our DFT code, r²SCAN+U+rVV10 single point with density of states (12 atoms, 100 k-points, 567-point k-mesh for the density of states, spin-polarised): 1.9 min on 16 vCPUs (Intel Xeon)."]}}